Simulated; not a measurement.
{"formula": "C15H11BrN2O", "space_group": "P-1", "property": "relaxed structure and formation energy", "method": {"name": "r²SCAN+rVV10", "program": "dft", "known_error": "On molecular and organic crystals with hydrogen in our tests, none with a Hubbard U, it put 14 formation energies 0.1 eV per atom below their measured enthalpies, and made volumes 5% too small, on average. Its competing phases and elements may have used any of our builds. Put on one zero, their energies agreed within 0.13 meV per atom in nine of ten, but about one magnetic run in fifty ended in another state."}, "notes": ["DFT took every step of the relaxation. No distortion of lower symmetry was looked for, except any that an order of spins or orbitals brings, so the crystal may be unstable against one.", "The hull is built from a list of measured and predicted phases of these elements, in the same method. Most of those were relaxed by a learned potential and then loosely by DFT, which in a few left the potential's cell as it was.", "The formation energy leaves out zero-point energy, which matters with so much hydrogen, and in our tests those of compounds rich in N–H bonds lay 0.06 to 0.19 eV per atom below their measured enthalpies.", "The cohesive energy is relative to free atoms, and not to free molecules.", "An organic compound can lie far above the hull and still keep, since its bonds change only over high barriers.", "The groups are judged by their atoms' distances, and leave out bonds to metals.", "A label such as C1 counts that element's sites, in the structure's order.", "The formation energy is relative to graphite, H₂ molecules, O₂ molecules, N₂ molecules and solid Br₂.", "Our list of phases has no other structure of this formula, so none was compared.", "In a crystal of molecules, the gap in r²SCAN+rVV10 was typically 35 to 45% narrower than by G₀W₀ in our tests."], "values": {"formation_energy_eV_per_atom": -0.076, "energy_above_hull_meV_per_atom": 223, "cohesive_energy_eV_per_atom": 5.25, "band_gap_eV": 3.06, "gap_is_direct": false, "least_direct_gap_eV": 3.1, "density_g_per_cm3": 1.66, "volume_Å3_per_atom": 10.48, "magnetic_order": "none", "covalent_groups_of_non_metals_per_formula_unit": {"C15H11BrN2O": 1}, "dimensions_of_bonding": 0, "is_polar": false, "nearest_neighbours_Å": {"H–N": 1.04, "C–H": 1.08, "C–O": 1.24, "C–N": 1.3, "C–C": 1.38, "C–Br": 1.9}, "neighbours": {"C1, C3, C5, C8, C11, C12 and C15": "1 H at 1.08 to 1.09 Å and 2 C at 1.38 to 1.41 Å (C–C–C 120 to 122°)", "C2": "1 O at 1.24 Å, 1 N at 1.37 Å and 1 C at 1.45 Å", "C4, C9 and C14": "3 C at 1.39 to 1.50 Å", "C6": "3 H at 1.09 Å and 1 C at 1.50 Å", "C7": "1 N at 1.38 Å and 2 C at 1.41 Å", "C10": "2 N at 1.30 and 1.37 Å and 1 C at 1.48 Å", "C13": "2 C at 1.39 and 1.40 Å (122° apart) and 1 Br at 1.90 Å", "H1, H2, H3, H5, H6, H7, H8, H9, H10 and H11": "1 C at 1.08 to 1.09 Å", "H4": "1 N at 1.04 Å, facing 1 O at 1.75 Å (N–H···O 175°)", "O": "1 C at 1.24 Å", "N1": "1 H at 1.04 Å and 2 C at 1.37 Å (C–N–C 123°)", "N2": "2 C at 1.30 and 1.38 Å (118° apart)", "Br": "1 C at 1.90 Å"}, "lowest_mixture_of_other_formulas": [{"formula": "C", "share_of_atoms": 0.483}, {"formula": "NH3·H2O", "space_group": "Pbca", "share_of_atoms": 0.233, "formation_energy_eV_per_atom": -0.675}, {"formula": "NH4Br", "space_group": "P-43m", "share_of_atoms": 0.2, "formation_energy_eV_per_atom": -0.6, "structure_is_from": "the Materials Project"}, {"formula": "CH4", "space_group": "I-43m", "share_of_atoms": 0.083, "formation_energy_eV_per_atom": -0.258, "structure_is_from": "the Materials Project"}], "energy_above_that_mixture_meV_per_atom": 223}, "structure": {"cell": {"a": 7.925, "b": 8.29, "c": 9.816, "alpha": 89.22, "beta": 85.55, "gamma": 77.98}, "sites": [["C", "2i", 0.0348, 0.1984, 0.4766], ["C", "2i", 0.0337, 0.5836, 0.1875], ["C", "2i", 0.0653, 0.2485, 0.6041], ["C", "2i", 0.0607, 0.6344, 0.3231], ["C", "2i", 0.1213, 0.7336, 0.5802], ["C", "2i", 0.1376, 0.0346, 0.1328], ["C", "2i", 0.2183, 0.5649, 0.3796], ["C", "2i", 0.2465, 0.6168, 0.5102], ["C", "2i", 0.2809, 0.9238, 0.0498], ["C", "2i", 0.3163, 0.4044, 0.1902], ["C", "2i", 0.3138, 0.9552, 0.9116], ["C", "2i", 0.3881, 0.7905, 0.1091], ["C", "2i", 0.4458, 0.8524, 0.8342], ["C", "2i", 0.4497, 0.2854, 0.1093], ["C", "2i", 0.4798, 0.311, 0.9688], ["H", "2i", 0.0535, 0.1183, 0.0682], ["H", "2i", 0.1313, 0.1058, 0.4214], ["H", "2i", 0.1448, 0.7738, 0.6805], ["H", "2i", 0.1462, 0.4223, 0.034], ["H", "2i", 0.0599, 0.9631, 0.1957], ["H", "2i", 0.1859, 0.1991, 0.6491], ["H", "2i", 0.1908, 0.109, 0.2028], ["H", "2i", 0.2388, 0.0638, 0.8656], ["H", "2i", 0.3676, 0.5656, 0.5541], ["H", "2i", 0.3687, 0.7666, 0.2174], ["H", "2i", 0.3996, 0.4144, 0.9204], ["O", "2i", 0.0963, 0.3604, 0.8747], ["N", "2i", 0.1659, 0.4649, 0.129], ["N", "2i", 0.3461, 0.4512, 0.31], ["Br", "2i", 0.4886, 0.9186, 0.651]], "relaxed_in": "r²SCAN+rVV10", "before_relaxation": {"source": "a measured one from the Crystallography Open Database", "space_group": "P-1", "cell": {"a": 8.361, "b": 8.679, "c": 9.712, "alpha": 87.26, "beta": 86.85, "gamma": 74.09}, "sites": [["C", "2i", 0.0267, 0.2197, 0.4779], ["C", "2i", 0.0357, 0.5754, 0.1873], ["C", "2i", 0.0573, 0.2654, 0.6048], ["C", "2i", 0.0655, 0.6245, 0.3228], ["C", "2i", 0.1277, 0.717, 0.5764], ["C", "2i", 0.1554, 0.0203, 0.1385], ["C", "2i", 0.2218, 0.5582, 0.3774], ["C", "2i", 0.2501, 0.6097, 0.5074], ["C", "2i", 0.2965, 0.9139, 0.0524], ["C", "2i", 0.3183, 0.4046, 0.1912], ["C", "2i", 0.3195, 0.9481, 0.915], ["C", "2i", 0.4047, 0.779, 0.1121], ["C", "2i", 0.4465, 0.8487, 0.8362], ["C", "2i", 0.4475, 0.2896, 0.1078], ["C", "2i", 0.4698, 0.3203, 0.9671], ["H", "2i", 0.0508, 0.0221, 0.1014], ["H", "2i", 0.1096, 0.1464, 0.4286], ["H", "2i", 0.1479, 0.749, 0.6623], ["H", "2i", 0.1561, 0.4272, 0.052], ["H", "2i", 0.1586, 0.9788, 0.232], ["H", "2i", 0.1608, 0.2222, 0.6422], ["H", "2i", 0.1677, 0.1271, 0.1365], ["H", "2i", 0.2494, 0.0388, 0.874], ["H", "2i", 0.3534, 0.5696, 0.5458], ["H", "2i", 0.3926, 0.7555, 0.2059], ["H", "2i", 0.3985, 0.4097, 0.9253], ["O", "2i", 0.0934, 0.3717, 0.8719], ["N", "2i", 0.1677, 0.4634, 0.1307], ["N", "2i", 0.3483, 0.4506, 0.3076], ["Br", "2i", 0.4732, 0.9163, 0.6506]]}}, "measured": ["The calculation began from the structure of COD 7155753 (Dabiri et al., Org. Biomol. Chem., 2017, doi:10.1039/C7OB01534H)."], "notes_on_the_results": {"notes": ["Its volume ends 7% smaller than in the measured structure from which it began. The calculation leaves out thermal and zero-point expansion.", "The strongest bonds, judged by their lengths, form separate C₁₅H₁₁ON₂Br groups, and the shortest contact between those is H–O at 1.75 Å. Between atoms other than H it is O–N at 2.79 Å.", "No moments survive from a start with parallel spins.", "The band gap is indirect, from the zone-boundary point k = (0, 0.5, −0.5) to the zone-boundary point k = (0, 0, 0.5). The least direct gap lies at the zone-boundary point k = (0, 0.5, −0.5). Here k is in the reciprocal axes of the conventional cell."]}, "run_times": {"relaxation_and_ground_state": ["The learned potential PET-MAD, first guess at the structure, which DFT may not use (60 atoms): 65 s on 4 vCPUs (AMD EPYC).", "r²SCAN+rVV10 single point, 2 runs (60 atoms, 18 k-points, spin-polarised): 14 to 16 s each on 16 vCPUs (AMD EPYC).", "r²SCAN+rVV10 relaxation, 7 runs (60 atoms): from 9 s (12 k-points, 2 steps) to 51 s (18 k-points, 10 steps) on 16 vCPUs, summing to 3.0 min.", "r²SCAN+rVV10 single point with band energies, 2 runs (60 atoms, 18 k-points): 21 s (bands at 45 k-points) and 33 s (bands at 96 k-points) on 16 vCPUs (AMD EPYC).", "Together these used 75 vCPU-minutes."]}}